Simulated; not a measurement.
{"formula": "RbCdHfF7", "space_group": "Cmcm", "property": "orbital make-up of the electronic states", "method": {"name": "r²SCAN, with Löwdin's projections of the states", "program": "our DFT code", "known_error": "In our tests on 61 crystals, our DFT code and VASP agreed within 0.05 eV on a centre and 1 point on a share nine times in ten, but another choice of orbitals often changes a share by 10 to 60% of itself, and typically moves a centre by 0.1 eV, or by 0.3 for an early metal's d and 0.7 for a metal's p."}, "notes": ["Our DFT code projects the states on free atoms' orbitals, made orthogonal by Löwdin's method, and our own script averages over energy, so counts and shares are approximate.", "A shell's centre is the mean energy of the middle 80% of its filled states, over all its element's atoms, and its marks are the means around their 10% and 90% points. Its count includes its share of the bonds, so a formally empty shell has one too.", "What a shell has below the lowest energy that is counted, as in the 2s bands of N, O and F, is left out, so its count can be short.", "In our tests against measurement (in arXiv:1505.05245 and arXiv:2007.11150), r²SCAN put the d states of Zn and Cd 1.6 to 3.2 eV too high.", "Energies are from the valence-band top, and states are counted down to −12 eV, or −17 for Rb 4p and Cd 4d. A shell may have gaps between its marks, so its centre is a mean and needn't be a level. Weight in a distant band can pull a mark far out, and the centre too.", "The shares of the highest filled and the lowest empty state are means over any states that are degenerate with them. Those within 0.3 eV can differ, since a flatter band nearby can outweigh that state.", "These states are calculated without spin–orbit coupling, which would split Hf 5d and Rb 4p.", "The remaining notes are on the crystal's structure and ground state.", "The gap of a halide in r²SCAN is typically 25 to 35% too narrow, by our tests."], "caution": "Some of these results are doubtful; see the notes after them.", "structure": {"cell": {"a": 6.805, "b": 11.065, "c": 8.504}, "sites": [["Rb", "4a", 0, 0, 0], ["Cd", "4c", 0, 0.3084, 0.25], ["Hf", "4c", 0, 0.694, 0.25], ["F", "4c", 0, 0.5106, 0.25], ["F", "8f", 0, 0.2954, 0.5142], ["F", "8g", 0.1768, 0.8492, 0.25], ["F", "8g", 0.2058, 0.142, 0.25]], "relaxed_in": "r²SCAN", "starting_structure": "a calculated one from the Materials Project"}, "values": {"filled_shells": {"Rb 4p": {"electrons_per_atom": 6.0, "centre_eV": -6.99, "lower_mark_eV": -7.0, "upper_mark_eV": -6.8}, "Cd 4d": {"electrons_per_atom": 10.0, "centre_eV": -4.54, "lower_mark_eV": -5.3, "upper_mark_eV": -1.8}, "Hf 5d": {"electrons_per_atom": 1.4, "centre_eV": -2.92, "lower_mark_eV": -4.5, "upper_mark_eV": -1.9}, "F 2p": {"electrons_per_atom": 5.7, "centre_eV": -1.89, "lower_mark_eV": -3.8, "upper_mark_eV": -0.7}}, "shares_within_0.3_eV_of_the_valence_band_top_percent": {"F 2p": 93, "Cd 4d": 6, "the rest": 1}, "shares_within_0.3_eV_of_the_conduction_band_bottom_percent": {"F 2p": 5, "Hf 5d": 2, "the rest": 93}, "shares_of_the_highest_filled_state_percent": {"F 2p": 93, "Cd 4d": 6}, "shares_of_the_lowest_empty_state_percent": {"F 2p": 3, "Hf 5d": 2, "the rest": 95}}, "ground_state": {"method": "r²SCAN", "program": "our DFT code", "energy_above_hull_meV_per_atom": 0, "magnetic_order": "none"}, "notes_on_the_results": {"notes": ["The highest energy at which Rb 4p holds most of the states is −6.82 eV, and the next band begins 1.20 eV above that.", "The rest of the states lies in shells that aren't named, such as most elements' outer s, or in no orbital, as between the atoms. At the conduction-band bottom it is so large that the named shells are a poor description. Most metals' empty p shells aren't projected on, so their neighbours' counts and shares take in part of that weight."]}, "run_times": {"this_property": ["Our DFT code, r²SCAN single point with density of states (20 atoms, 75 k-points, 700-point k-mesh for the density of states): 45 s on 16 vCPUs (Intel Xeon)."]}}